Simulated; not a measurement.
{"formula": "Y4Ga2Sn5", "space_group": "P2/m", "property": "plasma frequency and Fermi velocity", "method": {"name": "r²SCAN", "program": "The DFT code and BoltzTraP2 26.3.1", "known_error": "In our tests on 28 metals, its plasma frequencies missed the measured ones by 13% in the median and were mostly too high, most of all in the magnets Fe and FeSn, at 1.7 and 2.6 times the measured."}, "notes": ["BoltzTraP2 interpolated the bands from 552 irreducible k-points. The sums over the Fermi surface are at 300 K, without spin–orbit coupling. The plasma frequency is Drude's, unscreened. All electrons are taken to have one mean free path λ, which isn't calculated. Correlations that make electrons heavier are left out."], "values": {"plasma_frequency_eV": 3.41, "rms_fermi_velocity_1e5_m_per_s": 6.64, "resistivity_times_mean_free_path_1e-16_ohm_m2": 30.5, "lowest_plasma_frequency_eV": 2.57, "highest_plasma_frequency_eV": 4.27, "resistivity_times_mean_free_path_along_best_axis_1e-16_ohm_m2": 21.7, "resistivity_times_mean_free_path_along_worst_axis_1e-16_ohm_m2": 44.2}, "structure": {"cell": {"a": 7.369, "b": 4.273, "c": 8.801, "beta": 91.5}, "sites": [["Y", "2m", 0.2641, 0, 0.5983], ["Y", "2m", 0.2784, 0, 0.1371], ["Ga", "2n", 0.4149, 0.5, 0.3775], ["Sn", "1b", 0, 0.5, 0], ["Sn", "2n", 0.0517, 0.5, 0.3406], ["Sn", "2n", 0.375, 0.5, 0.8675]], "relaxed_in": "r²SCAN", "starting_structure": "a calculated one from the Alexandria database"}, "ground_state": {"method": "r²SCAN", "program": "dft", "energy_above_hull_meV_per_atom": 34, "magnetic_order": "none"}, "notes_on_the_results": {"notes": ["The plasma frequency is 4.27 eV normal to the ab plane, 3.17 along a and 2.57 along b, with a root mean square of 3.41. On their own k-mesh, these sums have 0.25 states per eV and atom at the Fermi level.", "The resistivity times λ is 21.7 × 10⁻¹⁶ Ω m² along c, 33.8 along a and 44.2 along b, with a harmonic mean of 30.5."]}, "run_times": {"this_property": ["r²SCAN single point with band energies, 5 runs (11 atoms, 168 k-points): from 12 s (bands at 82 k-points) to 21 s (bands at 320 k-points) on 16 vCPUs (AMD EPYC), summing to 86 s.", "BoltzTraP2, band interpolation and Boltzmann transport, 3 runs (11 atoms): from 4 s (6 bands, 82 irreducible k-points) to 6 s (7 bands, 215 irreducible k-points) on 4 vCPUs (AMD EPYC), summing to 15 s.", "Together these used 24 vCPU-minutes."]}}